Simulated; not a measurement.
{"formula": "Rh5Ir2Zn", "space_group": "I4/mmm", "property": "optical response and colour of a metal", "method": {"name": "r²SCAN", "program": "dft", "known_error": "In our tests on 21 metals, its reflectance near 633 nm missed the measured one by 4 percentage points in the median, but by 19 to 28 in copper, TiN and AuAl₂, and in an earlier test by 38 in VN."}, "notes": ["The spectrum is that of independent particles, without local fields or spin–orbit coupling. The free electrons' damping isn't calculated, but taken as 0.1 eV. The transitions between bands are smeared by 0.1 eV, and their lifetimes, which would smooth peaks and dips, are left out.", "A reflectance is a flat surface's at normal incidence, and the colour is that of its mirror reflection in daylight. They and ε are means over polarisations. The film is free-standing and has that mean ε, and the sunlight is AM1.5G. The sphere is far smaller than the wavelength, and a value for a range is a mean over photon energy.", "The lowest plasmon is taken as the first energy at which ε₁ rises through zero with an ε₂ under 2, or under 5 if that zero is sharp."], "structure": {"cell": {"a": 3.814, "c": 15.227}, "sites": [["Rh", "2a", 0, 0, 0], ["Rh", "8g", 0, 0.5, 0.1267], ["Ir", "4e", 0, 0, 0.2512], ["Zn", "2b", 0, 0, 0.5]], "relaxed_in": "r²SCAN", "starting_structure": "a calculated one from the Alexandria database"}, "values": {"unscreened_plasma_energy_of_free_electrons_eV": 5.31, "least_unscreened_plasma_energy_over_polarisations_eV": 4.64, "polarisation_of_plasmon_and_onset": "across c", "lowest_plasmon_eV": null, "interband_onset_eV": null, "reflectance_percent": {"450 nm": 71, "550 nm": 77, "633 nm": 78, "650 nm": 78}, "permittivity_at_633_nm": {"ε1": -29, "ε2": 35}, "interband_ε2": {"0.5 eV": 218, "0.75 eV": 148, "1 eV": 107, "1.25 eV": 73, "1.5 eV": 53, "2 eV": 34, "3 eV": 17, "5 eV": 5.2}, "plasmonic_quality_−ε1/ε2_at_633_nm": 0.83, "colour_CIELAB": {"L*": 90, "a*": 0, "b*": 4, "C*": 4}, "sunlight_absorbed_by_an_opaque_piece_percent": 21, "daylight_through_a_10_nm_film_percent": 12, "width_of_hyperbolic_range_eV": 0.0, "absorption_of_a_small_sphere_in_water_um2_per_um3": {"400 to 700 nm": 8.0, "700 to 1350 nm": 1.7}, "mean_interband_ε2_from_800_to_2500_nm": 112}, "ground_state": {"method": "r²SCAN", "program": "dft", "energy_above_hull_meV_per_atom": 46, "magnetic_order": "none"}, "notes_on_the_results": {"notes": ["The free electrons' plasma energy is 5.31 eV (5.6 across c and 4.6 along c). The plasmon is given for light polarised across c, where the crystal conducts best. That polarisation's ε₁ first rises through zero at 8.64 eV, but with an ε₂ of 2.7 that is too damped to count as a plasmon. With such a loss a zero counts only if its width is under a fifth of its energy, and this one's width is more than that energy. That polarisation has no plasmon up to 24 eV.", "For light polarised across c, the ε₂ of the transitions between bands is already over 1 at 0.3 eV, the lowest energy that is looked at, so no onset is given.", "At 633 nm, depending on the polarisation, it reflects 79% across c and 76% along c, a contrast of 3 points.", "The absorption of a small sphere of it in water has no strong, clear peak between 0.5 and 5 eV, but rises to 85 μm² per μm³ by 5 eV. The sphere's plasmon needs ε₁ near −3.5 and a small ε₂.", "From 0.44 eV to 0.56 eV, ε₁ is negative for one polarisation and positive for another. But to count as hyperbolic it has to be larger in size than ε₂ in both, and no such range is 0.05 eV wide. Within that stretch it comes nearest at 0.48 eV, where ε is −109 + 254i across c and 12 + 229i along c."]}, "run_times": {"this_property": ["r²SCAN single point with independent-particle optics (8 atoms, 512 k-points, 138 bands, k·p interpolation between the k-points): 75 s on 4 vCPUs (AMD EPYC)."]}}